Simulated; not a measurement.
{"formula": "PbFe2Cl8", "space_group": "C2/m", "property": "refractive index and optical absorption", "method": {"name": "r²SCAN+U+rVV10 by independent particles, moved to HSE06's gap, without excitons, local fields, phonons or spin–orbit coupling", "program": "dft", "known_error": "We have no test on magnets, and in our tests on 54 other crystals with direct gaps over 1.2 eV, it missed the refractive index measured below the gap by 3% on average."}, "notes": ["In a magnet one shift for all transitions is crude, and those within an ion's own shell, which colour many such crystals, are missing. Local fields would lower the index and the absorption most for light polarised perpendicular to its chains. If p, d or f levels of Pb form a band edge, spin–orbit coupling mixes them, which can brighten a weak or forbidden transition, though not one that parity forbids, and can shrink the spread between polarisations.", "The onsets share the error of HSE06's gap. In our tests on 44 magnetic insulators of 3d metals, HSE06 missed the measured gap, mostly an edge of absorption, by 0.7 eV on average, and was usually too wide.", "The remaining notes are on the crystal's structure and ground state.", "In our tests on five chlorides and bromides, the gap in r²SCAN with a U was up to 1.5 eV too narrow.", "r²SCAN+U+rVV10 can choose the wrong magnetic order, or give one to a crystal that really has none."], "caution": "The crystal's structure or ground state is in some doubt; see the notes after the results.", "values": {"refractive_index_at_long_wavelengths": 1.93, "electronic_permittivity": 3.71, "refractive_index_at_589_nm": 2.02, "refractive_index_at_589_nm_by_polarisation": {"along b": 1.9, "at 38° from c": 2.04, "at 24° from a": 2.12}, "birefringence_at_long_wavelengths": 0.164, "birefringence_at_589_nm": 0.213, "abbe_number": 12, "onset_of_direct_absorption_at_1_per_μm_eV": 3.32, "onset_above_band_gap_eV": 0.02, "onset_of_direct_absorption_at_10_per_μm_eV": 3.41, "direct_absorption_at_589_nm_per_μm": 0, "efficiency_of_an_ideal_solar_cell_0.5_μm_thick_by_direct_absorption_percent": 2.2}, "structure": {"cell": {"a": 12.684, "b": 7.167, "c": 6.976, "beta": 104.16}, "sites": [["Pb", "2a", 0, 0, 0], ["Fe", "4i", 0.2036, 0, 0.6797], ["Cl", "4i", 0.1747, 0, 0.351], ["Cl", "4i", 0.3791, 0, 0.7896], ["Cl", "8j", 0.1189, 0.2382, 0.7821]], "relaxed_in": "r²SCAN+U+rVV10 (U = 2.5 eV on Fe)", "starting_structure": "a calculated one from the Alexandria database"}, "ground_state": {"method": "r²SCAN+U+rVV10", "program": "dft", "energy_above_hull_meV_per_atom": 64, "magnetic_order": "antiferromagnetic"}, "notes_on_the_results": {"notes": ["Every transition is moved up by 0.78 eV, which makes the least direct gap 3.30 eV, as in HSE06. That is also its band gap, to within 0.02 eV.", "The transition across r²SCAN+U+rVV10's least direct gap is weak: its Kane energy 2|p|²/m is 0.08 eV, as a mean over polarisations. The first transition at that point whose mean Kane energy is 1 eV or more lies 2.61 eV higher.", "Some polarisation reaches 1 per μm at 3.30 eV, and at 3.39 eV all of them do, a spread of 0.09 eV. The first polarisation lies nearly perpendicular to the ab plane and the last along b, 90° apart.", "Up to 10 eV, the mean ε₂, smoothed by 0.1 eV, has peaks of 3.8 at 4.1 eV, 4.1 at 6.2 eV, 4.7 at 6.8 eV and 1.3 at 8.7 eV.", "The remaining notes are on the crystal's structure and ground state.", "The crystal's relaxation moved far from the starting structure.", "Another structure of this formula, one built by analogy with a form of SrFe₂Cl₈, in space group C2/c, lies 10 meV per atom below the crystal."]}, "run_times": {"this_property": ["HSE06 single point with band energies (22 atoms, 12 k-points, bands at 12 k-points, spin-polarised): 85 s on 16 vCPUs (Intel Xeon 6975P-C).", "r²SCAN+U+rVV10 single point with independent-particle optics (22 atoms, 72 k-points, 231 bands, k·p interpolation between the k-points, spin-polarised): 1.8 min on 16 vCPUs (AMD EPYC).", "r²SCAN+U+rVV10 single point with independent-particle optics (22 atoms, 72 k-points, 1 k-point for the optics, 67 empty bands, spin-polarised): 41 s on 16 vCPUs (AMD EPYC).", "Together these used 63 vCPU-minutes."]}}